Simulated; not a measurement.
{"formula": "Cs5AgI4", "space_group": "I4/mmm", "property": "spin–orbit splittings at the band edges", "method": {"name": "r²SCAN with spin–orbit coupling", "program": "dft", "known_error": "In our tests on 11 semiconductors with no atom heavier than tellurium, r²SCAN's split-off energies were typically 5% under the measured ones (in Carrier and Wei, arXiv:cond-mat/0403409), while its gaps are usually too narrow, and its spin splittings have had only one test against measurement (Sakano et al., arXiv:1205.3005)."}, "notes": ["The bands, and so the gap, were made self-consistent with spin–orbit coupling, with no atom moved.", "The crystal has an inversion, which with time reversal keeps every level twofold, so no band's spins are split.", "Coordinates of k are in the reciprocal axes of the conventional cell.", "The remaining notes are on the crystal's structure and ground state.", "r²SCAN+rVV10 puts Cu's and Ag's filled d levels too high, so such a compound's gap is typically 1 to 2 eV too narrow, and can close."], "values": {"r²SCAN_gap_without_the_coupling_eV": 1.94, "r²SCAN_gap_with_the_coupling_eV": 1.93, "valence_top_at": "zone-boundary point k = (0.5, 0, 0.5)", "conduction_bottom_at": "zone-boundary point k = (0.5, 0, 0.5)", "valence_spin_splitting_meV": 0, "valence_spin_splitting_coefficient_α_eV_Å": 0, "conduction_spin_splitting_meV": 0, "conduction_spin_splitting_coefficient_α_eV_Å": 0}, "structure": {"cell": {"a": 5.408, "c": 38.193}, "sites": [["Cs", "2a", 0, 0, 0], ["Cs", "4e", 0, 0, 0.2001], ["Cs", "4e", 0, 0, 0.4013], ["Ag", "2b", 0, 0, 0.5], ["I", "4e", 0, 0, 0.0999], ["I", "4e", 0, 0, 0.3007]], "relaxed_in": "r²SCAN+rVV10", "starting_structure": "a calculated one from the Alexandria database"}, "ground_state": {"method": "r²SCAN+rVV10", "program": "dft", "energy_above_hull_meV_per_atom": 83, "magnetic_order": "none"}, "notes_on_the_results": {"notes": ["Without the coupling, neither edge is a threefold level that lies clear of the other bands, so no split-off energy is given."]}, "run_times": {"this_property": ["r²SCAN single point, 2 runs (10 atoms): 10 s (25 k-points) and 23 s (81 k-points) on 4 vCPUs (Intel Xeon).", "r²SCAN single point with band energies, 2 runs (10 atoms, 25 k-points): 20 s (bands at 13 k-points) and 38 s (bands at 30 k-points) on 4 vCPUs (Intel Xeon).", "r²SCAN+SOC single point with band energies (10 atoms, 25 k-points, with a search for the band edges over many further k-points): 45 s on 16 vCPUs (Intel Xeon).", "Together these used 18 vCPU-minutes."]}}